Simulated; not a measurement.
{"compound": "Si3O2Cl8", "formula": "Cl8O2Si3", "g_per_mol": 399.9, "smiles": "Cl[Si](Cl)(Cl)O[Si](Cl)(Cl)O[Si](Cl)(Cl)Cl", "crystal": "The start is a measured structure (at 90 K, Binnewies and Borrmann, 2002, Zeitschrift f\\\"ur Kristallographie - New Crystal Structures 217 324; COD 8100734). As it's used here, it's in Pnma and is made of molecules, with 4 Cl8O2Si3 in a primitive cell.", "method": "Plane-wave PAW DFT in VASP 6.6.1, at 520 eV, without spin–orbit coupling. rev-vdW-DF2 relaxed the crystal, with its cell and in its starting symmetry unless a mode at Γ proved clearly unstable, and the free molecule. r²SCAN-D4, r²SCAN+rVV10 and, in all but the dearest crystals, PBE0-D4 are single points on those structures. The compound is taken to stay this crystal and to evaporate whole: melting, other crystal forms, the loss of a ligand and decomposition weren't calculated, so a value doesn't show that it can be sublimed. Each molecule is in a cube that keeps it over 9 Å from its images, with a dipole correction. The crystal's k-mesh is 3×2×1 for its energies, in a primitive cell of 6.2×10.6×20.3 Å. PBE0's exact exchange is cut off at 7 Å in both phases. No larger or smaller molecule was tried in the vapour. Every method shares rev-vdW-DF2's harmonic vibrations. The crystal has no thermal expansion or disorder, which overstates the entropy of sublimation and the pressure. The gas is ideal, with one conformer and any mirror image. Above its melting point the real pressure is the liquid's, which is lower. The vibrations come from finite differences, of 0.007 Å in the gas and 0.015 Å in the crystal, in a cell of 104 atoms at one k-point, with Phonopy and no dipole–dipole correction. Imaginary modes count as real, and none as under 8 cm⁻¹. By our own approximation, each group that can turn has a weak further spring, so that its entropy tends to a free rotor's and doesn't grow without limit.", "known_errors": ["In a check against measurements, rev-vdW-DF2 met our marks for enthalpies and temperatures, but missed our mark for changes between like compounds. They're mostly halides, carbonyls, cyclopentadienyls and β-diketonates, with no amide or alkoxide. Some vibrations, single points and gases' shapes were redone after its first scores.", "On 69 measured crystals the enthalpy's mean error was 13% in rev-vdW-DF2, 13% in r²SCAN-D4, 19% in r²SCAN+rVV10 and 11% in PBE0-D4, with biases of +8%, +3%, +17% and +3%. Part of that is the measurements', as two of one compound differ by 13% on average, in the 39 that have several. In rev-vdW-DF2 the change between 92 like pairs was off by 14 kJ/mol (81% of its mean size), with the right sign in 40 of the 53 changes of 10 kJ/mol or more.", "On 29, the kelvins at which a measured pressure is reached were off by 8%, 12%, 8% and 12%, in that order of methods, and the pressures by a mean 1.0, 1.6, 1.0 and 1.7 powers of ten. For the 16 metal-organics, hypothetical packings included, log10 of the calculated pressure over the measured one averaged +1.2, +1.9, +0.1 and +2.4, and 9 M(acac)3's entropies of sublimation were 12 to 20% too high, which r²SCAN+rVV10's high enthalpies offset.", "Hypothetical packings were off by 24% in 25 enthalpies and 15% in 6 temperatures, in rev-vdW-DF2. The worst temperature, ZrBr4's, was off by -44%.", "A second DFT program, our DFT code, repeated 44 early crystals' static energies on the same structures. It differed by a mean 1.5% in r²SCAN+rVV10, but was always lower in rev-vdW-DF2: by 4 to 7% for compounds with carbon, and by up to 18% for halides.", "In small crystals, 680 eV (six tested) or finer grids (five) moved the static energies by 0.6% at most. Another 3 Å on the least vacuum and the mesh's least repeat (eleven) moved them by up to 0.3%, or 2% in SbI3. A larger cell for the vibrations moved six crystals' entropies by up to 1.6%, and their lowest optical modes by up to 7%, but in 39 whose first cell had forces of over 0.04 eV/Å it moved the entropy by up to 6%, and in 17 of those a low mode by 10 to 58%. ", "For a random 30 early molecules of over 35 atoms, a longer search of the gas's shapes, from another seed, gained at most 0.6 kJ/mol (0.3% of the static energy). "], "spin": {"net_unpaired_electrons": "0", "about": "No other spin of the crystal's own molecule was calculated."}, "sublimation": [{"change": "Si3O2Cl8, crystal → Si3O2Cl8, gas", "static_energy_kJ_per_mol": {"rev-vdW-DF2": 95.0, "r²SCAN-D4": 86.0, "r²SCAN+rVV10": 92.7, "PBE0-D4": 102.8, "range": "16.8 kJ/mol, 18% of their mean size"}, "enthalpy_at_298_K_kJ_per_mol": {"rev-vdW-DF2": 90.1, "r²SCAN-D4": 81.1, "r²SCAN+rVV10": 87.8, "PBE0-D4": 97.9, "range": "16.8 kJ/mol, 19% of their mean size"}, "entropy_at_298_K_and_1_bar_J_per_mol_K": 220, "zero_point_change_kJ_per_mol": -1.9}], "vapour_pressure_over_the_crystal": {"°C": [0, 25, 50, 100], "log10_Pa": {"rev-vdW-DF2": [-0.8, 0.7, 1.9, 3.8], "r²SCAN-D4": [0.9, 2.3, 3.4, 5.1], "r²SCAN+rVV10": [-0.3, 1.1, 2.3, 4.2], "PBE0-D4": [-2.2, -0.7, 0.6, 2.8], "range": [3.1, 3.0, 2.8, 2.3]}, "K_at_which_it_is_133_Pa_(1_Torr)": {"rev-vdW-DF2": 328, "r²SCAN-D4": 295, "r²SCAN+rVV10": 320, "PBE0-D4": 357, "range": "62 K, 19% of their mean size"}}, "parts_of_the_first_static_energy_kJ_per_mol": {"parting_the_rigid_molecules_in_rev-vdW-DF2": 98.1, "their_relaxing_in_the_gas_in_rev-vdW-DF2": -3.1, "the_D4_term_of_r²SCAN-D4": 61.2, "the_D4_term_of_PBE0-D4": 116.2}, "in_rev-vdW-DF2": {"mean_bonds_Å": {"measured": {"Si–Cl": 2.008, "Si–O": 1.601}, "relaxed_crystal": {"Si–Cl": 2.032, "Si–O": 1.625}, "gas": {"Si–Cl": 2.031, "Si–O": 1.627}}, "crystal": {"density_g_per_cm3": 2.0, "short_contacts_between_molecules_Å": {"Cl···Cl": 3.45, "Cl···Si": 3.84, "Cl···O": 3.41}, "lowest_optical_modes_at_Γ_cm-1": "12 12 15 17 19 22 22 24 29 29 30 31", "space_group": "Pnma", "hall_symbol": "-P 2ac 2n", "cell_Å_and_degrees": [10.596, 20.333, 6.164, 90.0, 90.0, 90.0], "fractional_sites": "Cl 0.9487 0.4208 0.9194; Cl 0.8038 0.4487 0.4505; Cl 0.0858 0.3766 0.4557; Cl 0.6004 0.2500 0.5841; Cl 0.8197 0.2500 0.1994; Si 0.9187 0.3860 0.6156; Si 0.7885 0.2500 0.5252; O 0.8513 0.3144 0.6372"}, "gas": {"Si3O2Cl8": {"search": "The learned potential OrbMol-v2 relaxed 24 shaken starts, with any groups turned, and no other isomer tried. DFT relaxed the shape that it has in the crystal's start, and the potential's lowest. The second ended lower, by 2.5 kJ/mol.", "dipole_D": 0.01, "symmetry_within_0.3_Å": {"symmetry_number": 2, "is_chiral": true}, "lowest_modes_cm-1": "12 18 20 24 39 45 108 115 124 131 149 157", "structure_Å": "Cl 3.399 0.107 1.087; Cl 0.464 -0.379 2.586; Cl 1.806 2.661 2.500; Cl -2.175 -2.778 0.545; Cl -1.983 -2.274 -2.736; Cl 0.793 -2.365 -0.909; Cl -1.825 2.607 0.053; Cl -0.149 1.701 -2.686; Si 1.581 0.918 1.481; Si -1.169 -1.817 -0.932; Si -0.567 1.238 -0.757; O 0.837 1.214 0.066; O -1.294 -0.216 -0.676"}}}, "doubts": ["Some of these results are doubtful; see the notes after them."], "notes_on_the_results": {"doubts": ["Free Si3O2Cl8 has 1 mode under 15 cm⁻¹ in size. Unless it's only a group's turning, such a mode swings too far in the harmonic model, and each may overstate the pressure two to four times."]}, "run_times": ["r²SCAN single point on a molecule, to choose its spin, in VASP (13 atoms): 51 s on 16 vCPUs (AMD EPYC).", "rev-vdW-DF2 relaxation of a crystal and its cell in VASP (52 atoms): 485 s on 16 vCPUs (AMD EPYC).", "rev-vdW-DF2 force constants of a crystal by finite differences in VASP (104 atoms): 3,748 s on 16 vCPUs (AMD EPYC).", "phonons and free energies from the force constants, in Phonopy (52 atoms): 2 s on 4 vCPUs (Intel Xeon).", "single points on a crystal, up to r²SCAN+rVV10, in VASP (52 atoms): 344 s on 16 vCPUs (AMD EPYC).", "single points on a crystal, up to PBE0, in VASP (52 atoms): 2,099 s on 16 vCPUs (AMD EPYC).", "rev-vdW-DF2 single point on a molecule in its crystal's shape, in VASP (13 atoms): 82 s on 16 vCPUs (AMD EPYC).", "a search of a molecule's shapes, with the learned potential OrbMol-v2 (13 atoms): 22 s on 8 vCPUs (AMD EPYC).", "rev-vdW-DF2 relaxation of a molecule in VASP, 2 runs (13 atoms): 211 to 488 s each on 16 vCPUs (AMD EPYC).", "rev-vdW-DF2 force constants of a molecule by finite differences in VASP (13 atoms): 1,305 s on 16 vCPUs (Intel Xeon).", "single points on a molecule, up to r²SCAN+rVV10, in VASP (13 atoms): 223 s on 16 vCPUs (AMD EPYC).", "single points on a molecule, up to PBE0, in VASP (13 atoms): 126 s on 16 vCPUs (AMD EPYC)."]}